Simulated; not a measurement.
{"molecule": "FeI2(CO)", "what": "The cross section and rate for the ionisation of carbonyldiiodoiron by electrons, with its polarisability, in the gas", "formula": "CFeI2O", "ligands": {"CO": "carbonyl"}, "about": "Each species is calculated as one molecule in vacuum, in its lowest form found. Molecules are chosen to fill series, and some have never been made.", "series": ["The ions of Fe(CO)X2, in the gas", "The ions of FeIₙ(CO), in the gas", "The ions of FeI2(CO)ₙ, in the gas"], "method": {"structure": "The lowest form found of the neutral, a quintet, from starts that the learned potential OrbMol-v2 proposed. It was relaxed in ωB97X-D3(BJ), in PySCF.", "cross_section": "The binary-encounter-Bethe (BEB) model of Kim and Rudd (Phys. Rev. A 50, 3954), a formula with no fitted constant, on the binding and kinetic energies of Hartree–Fock orbitals from PySCF 2.15.1. Those are in def2-TZVP. The level with the largest share (96%) of the orbital that ωB97X-D3(BJ)'s ion lacks is moved to ωB97M-V's vertical ionisation energy, as is any that lies above that, and the others keep Hartree–Fock's energies, which are often too deep. The rates depend strongly on those levels, so they're rougher than the peak. It's the total over all the ions that a collision gives, but leaves out excitation followed by autoionisation. Orbitals of like energies are listed together. Atoms beyond Ne have that basis uncontracted, and SBKJC core potentials, after Huo and Kim (Chem. Phys. Lett. 319, 576). Ionisation from those cores is left out.", "on_G₀W₀'s_levels": "The same sum, on ωB97X-D3(BJ)'s orbitals in that basis, with their binding energies from PySCF's G₀W₀ (density-fitted, by analytic continuation), and with no level moved. Each estimates a band of the photoelectron spectrum, without spin–orbit coupling, though beyond about 20 eV a real band often breaks up into satellites. Levels that DFT puts deeper than 40 eV only keep DFT's energies, and are marked so. A level's make-up is Löwdin's, in the free atoms' orbitals. Each spin has levels of its own, which only roughly stand for the ion's multiplets.", "dipole_and_polarisability": "ωB97M-V without its VV10 term, in PySCF, with all electrons in x2c-TZVPPall and diffuse functions. The polarisability is the electronic part alone, from the dipole in small static fields."}, "checks_against_measurements": ["On 1 measured peak cross section of a transition metal's compound, BEB on Hartree–Fock's levels is off by 0.30 Å² (2.0%), but that is too few to judge. BEB on G₀W₀'s levels is off by 9.7%.", "The rates, and the cross sections away from the peak, aren't checked.", "On 23 measured first photoelectron bands of transition metals' compounds (mostly closed shells), G₀W₀ is off by a mean of 0.25 eV (2.6%) and at most 0.7 eV, which passes the limit of 5% that was set beforehand. Their deeper levels aren't checked.", "On 16 measured polarisabilities (of hydrides, halides, three metallocenes and OsO4), ωB97M-V is off by a mean of 0.31 Å³ (3.6%), which passes the limit of 6% that was set beforehand, as do its trends. It had no case like this one, so this counts as unchecked."], "doubts": ["Some of these results are doubtful; see the notes after them."], "vertical_ionisation_energy_eV": {"ωB97M-V": 9.22, "PBE0-D3(BJ)": 8.8, "r²SCAN-D4": 8.49, "B2GP-PLYP-D3(BJ)": 8.98, "CCSD(T)": 8.74}, "Hartree–Fock_orbitals_[binding_eV,kinetic_eV,electrons]": [[9.9, 16.9, 2], [10.1, 18.2, 1], [10.2, 13.2, 5], [11.1, 15.9, 2], [11.7, 22.0, 1], [12.1, 17.6, 1], [14.0, 175.6, 1, "moved to the ionisation energy"], [17.8, 105.3, 1], [18.2, 185.6, 1], [19.0, 43.3, 1], [19.3, 64.5, 2], [19.4, 54.4, 2], [20.2, 177.2, 2], [20.4, 197.5, 1], [21.1, 136.3, 1], [23.7, 10.9, 1], [23.7, 55.2, 1], [23.8, 13.9, 1], [23.9, 72.4, 1], [24.2, 26.0, 2], [43.5, 79.0, 2], [69.2, 102.3, 1], [70.9, 102.8, 2], [82.2, 105.1, 2], [84.3, 106.1, 1], [111.8, 55.8, 1], [122.3, 56.8, 1], [311.4, 436.2, 2], [564.4, 794.4, 2]], "BEB_cross_section_Å²": {"10 eV": 0.0352, "12 eV": 1.71, "15 eV": 4.65, "20 eV": 8.22, "30 eV": 12.6, "50 eV": 15.4, "70 eV": 15.6, "100 eV": 14.7, "200 eV": 11.3, "500 eV": 6.67, "1000 eV": 4.07}, "its_peak": {"eV": 62, "Å²": 15.6}, "BEB_rate_coefficient_for_Maxwellian_electrons_m³_per_s": {"kT = 2 eV": {"value": 7.8e-16, "with_the_methods'_highest_and_lowest_ionisation_energies": [7.8e-16, 7.9e-16]}, "kT = 3 eV": {"value": 5.6e-15, "with_the_methods'_highest_and_lowest_ionisation_energies": [5.6e-15, 5.7e-15]}, "kT = 5 eV": {"value": 3.1e-14, "with_the_methods'_highest_and_lowest_ionisation_energies": [3.1e-14, 3.1e-14]}, "kT = 10 eV": {"value": 1.4e-13, "with_the_methods'_highest_and_lowest_ionisation_energies": [1.4e-13, 1.4e-13]}}, "on_G₀W₀'s_levels": {"G₀W₀_levels_[binding_eV,kinetic_eV,electrons,make-up]": [[9.5, 24.5, 2, "96% I 5p"], [9.6, 32.6, 1, "89% I 5p"], [9.7, 15.2, 1, "95% I 5p"], [9.7, 167.8, 1, "93% Fe 3d"], [9.8, 19.0, 3, "92% I 5p"], [10.0, 13.7, 1, "98% I 5p"], [10.5, 19.5, 1, "93% I 5p"], [10.6, 16.7, 1, "94% I 5p"], [10.9, 34.3, 1, "72% I 5p"], [11.5, 27.0, 1, "73% I 5p"], [12.4, 188.5, 1, "98% Fe 3d"], [13.1, 170.0, 1, "80% Fe 3d"], [13.9, 184.9, 2, "95% Fe 3d"], [14.2, 163.0, 1, "82% Fe 3d"], [16.8, 45.4, 1, "37% C 2s, 32% C 2p"], [17.2, 67.2, 1, "28% C 2s, 26% C 2p"], [18.2, 55.9, 4, "68% O 2p, 28% C 2p"], [20.6, 11.4, 3, "95% I 5s"], [21.0, 13.0, 1, "86% I 5s"], [21.0, 71.5, 2, "56% O 2p, 20% O 2s"], [37.4, 80.3, 2, "57% O 2s"], [63.0, 102.7, 3, "100% Fe 3p", "DFT's"], [67.9, 104.5, 2, "100% Fe 3p", "DFT's"], [69.3, 105.1, 1, "100% Fe 3p", "DFT's"], [98.5, 55.7, 1, "99% Fe 3s", "DFT's"], [103.6, 56.4, 1, "99% Fe 3s", "DFT's"], [284.7, 435.4, 2, "99% C 1s", "DFT's"], [527.5, 793.7, 2, "100% O 1s", "DFT's"]], "BEB_cross_section_Å²": {"10 eV": 0.205, "12 eV": 2.04, "15 eV": 4.92, "20 eV": 8.64, "30 eV": 13.5, "50 eV": 16.7, "70 eV": 17.0, "100 eV": 16.1, "200 eV": 12.6, "500 eV": 7.47, "1000 eV": 4.57}, "its_peak": {"eV": 64, "Å²": 17.0}, "BEB_rate_coefficient_for_Maxwellian_electrons_m³_per_s": {"kT = 2 eV": 8.9e-16, "kT = 3 eV": 6.2e-15, "kT = 5 eV": 3.4e-14, "kT = 10 eV": 1.5e-13}, "agreement": "Its first level, at 9.52 eV, is 2% above ωB97M-V's vertical ionisation energy without its spin–orbit shift. Its peak is 9% above that on Hartree–Fock's levels, and its rate at kT = 3 eV is 10% above theirs."}, "in_ωB97M-V": {"dipole_moment_D": 2.92, "mean_polarisability_Å³": 17.5}, "atoms_in_ωB97X-D3(BJ)_Å": "Fe 0.000 0.000 0.000; I 1.854 -0.433 -1.590; I -2.026 -0.728 1.231; C 0.313 2.019 0.628; O 0.484 3.076 0.959", "notes_on_the_results": {"doubts": ["ωB97M-V is 0.48 eV from CCSD(T) for the vertical ionisation energy, so the main value is unsure."]}, "run_times": ["ωB97X-D3(BJ) relaxations of a neutral species, with its vibrations, and its single points in four functionals and with spin–orbit coupling, and its ions at that structure, its Hartree–Fock orbitals and its dipole in small fields, in PySCF (5 atoms): 2,528 s on 8 vCPUs (AMD EPYC).", "ωB97X-D3(BJ) single points of a neutral and its cation, with the neutral's Hartree–Fock orbitals and G0W0 levels, in PySCF (5 atoms): 184 s on 4 vCPUs (Intel Xeon)."]}